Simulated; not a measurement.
{"formula": "Na3Ce2ScS6", "space_group": "C2/m", "property": "magnetic ground state among collinear orders", "method": {"name": "r²SCAN", "program": "dft", "known_error": "On compounds of Ce, Yb and the actinides in our tests, it told rightly whether a magnet has a net moment or is an antiferromagnet in 29 of 41, and gave moments to 30 of 43 that have no magnetic order. Its competing phases and elements may have used any of our builds. Put on one zero, their energies agreed within 0.13 meV per atom in nine of ten, but about one magnetic run in fifty ended in another state."}, "notes": ["The moments are spins alone, and a site's is that within a sphere whose radius is about 0.4 of its atom's shortest bond.", "r²SCAN leaves the 4f electron of trivalent Ce at the Fermi level, which can make an insulator a metal. A partly filled 4f shell has several states in r²SCAN, and a calculation can end in one that is up to 0.1 eV per atom above the lowest.", "Beside the open 4f shell of trivalent Ce, Eu or Yb, the gap in r²SCAN usually opens at the 4f levels, and was 4 to 8 times too narrow in our tests on five oxides.", "The moment on Ce is the spin alone, without the orbital moment, which opposes the spin and is usually larger."], "caution": "Some of these results are doubtful; see the notes after them.", "structure": {"cell": {"a": 6.995, "b": 12.124, "c": 7.01, "beta": 109.51}, "sites": [["Na", "2a", 0, 0, 0], ["Na", "4g", 0, 0.3345, 0], ["Ce", "4h", 0, 0.1667, 0.5], ["Sc", "2d", 0, 0.5, 0.5], ["S", "4i", 0.2643, 0, 0.7256], ["S", "8j", 0.2324, 0.3441, 0.7294]], "relaxed_in": "r²SCAN", "starting_structure": "a calculated one from the Alexandria database"}, "values": {"magnetic_order": "ferromagnetic", "kind_of_order_is_decided_in_this_method": false, "net_moment_μB_per_formula_unit": 2.0, "magnetisation_T": 0.083, "site_moments_μB": {"Ce": 0.99}, "list_of_orders": [{"order": "spins opposed in all of the Ce–Ce pairs at 4.04 Å and 1/5 at 7.00 Å", "energy_meV_per_magnetic_atom": -135}, {"order": "spins opposed in 2/3 of the Ce–Ce pairs at 4.04 Å and 3/5 at 7.00 Å", "energy_meV_per_magnetic_atom": -135}, {"order": "spins opposed in 1/3 of the Ce–Ce pairs at 4.04 Å and half at 7.00 Å", "energy_meV_per_magnetic_atom": -133}, {"order": "spins opposed in 2/3 of the Ce–Ce pairs at 4.04 Å and half at 7.00 Å", "energy_meV_per_magnetic_atom": -133}, {"order": "parallel spins", "energy_meV_per_magnetic_atom": 0}]}, "ground_state": {"method": "r²SCAN", "program": "dft", "energy_above_hull_meV_per_atom": 23}, "notes_on_the_results": {"notes": ["By their coarse meshes of k-points, the list's energies can be several meV off.", "The magnetic order is undecided, since the lowest states are too close to rank with confidence. One of them has opposed spins and no net moment, and the values are for another.", "This is the lowest state found from 13 collinear starts. The list's distances and energies, per Ce, are from rougher runs with fewer k-points, on the structure relaxed from parallel spins. With the full k-points, and relaxed only where that promised a gain, the best other state lies 0.1 meV per Ce higher. The list leaves out further states, from −65 up.", "The rougher runs and the final ones disagree by far more than their k-points explain, so they probably reached different fillings of the orbitals. So the differences from parallel spins in the list aren't couplings of the spins, and the order is in doubt."]}}